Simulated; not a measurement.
{"formula": "WCo7", "space_group": "P-6m2", "property": "dilute substitutional solute", "of": {"solute": "Al"}, "method": {"name": "r²SCAN supercell, relaxed in a fixed cell and corrected for its strain", "program": "dft", "known_error": "In pure non-magnetic metals, plain r²SCAN missed 22 measured heats of solution by 0.13 eV on average and up to 0.5, 32 changes of volume by 0.6 Å³ and up to 3.8, with transition metals' the worst, and 18 bindings with a vacancy by 0.07 eV and up to 0.2, and all three heats at saturation were 0.3 to 0.7 eV too high; no compound was checked; no magnet was checked in this functional."}, "notes": ["One atom of Al took the place of one of W or Co in a ferromagnetic supercell of 64 atoms that repeats every 9.5 Å, and the atoms were relaxed in the fixed cell. Each of four unlike sites was calculated.", "No site between the atoms was calculated. Each relaxation kept its starting symmetry, so a lower form with less would have been missed. Zero-point motion and the entropy of vibrations are left out.", "An element's sites are numbered in the order in which the structure lists them.", "The values leave out spin–orbit coupling.", "The remaining notes are on the crystal's structure and ground state.", "r²SCAN puts the magnetic metals Cr, Fe and Co too low in energy beside many of their compounds, so one that has been made can seem unstable, most of all where that element is among its competing phases.", "r²SCAN can give a metal moments that are too large, or that the real one lacks, and can choose the wrong order."], "structure": {"cell": {"a": 5.03, "c": 4.048}, "sites": [["W", "1a", 0, 0, 0], ["Co", "1d", "1/3", "2/3", 0.5], ["Co", "3j", 0.4991, 0.5009, 0], ["Co", "3k", 0.8277, 0.1723, 0.5]], "relaxed_in": "r²SCAN", "starting_structure": "an ordered model of a disordered alloy, made by putting other elements into a structure from the Materials Project or the Crystallography Open Database and relaxing it with the learned potential PET-OMat"}, "values": {"replaces": "W", "heat_of_solution_from_its_element_eV": -1.45, "chemical_potential_of_the_replaced_atom_for_that_heat_from_its_element_eV": 0.0, "heat_of_solution_at_saturation_eV": -0.38, "change_of_volume_Å3_per_solute_atom": -0.5, "solute_moment_μB": -0.1}, "ground_state": {"method": "r²SCAN", "program": "dft", "energy_above_hull_meV_per_atom": 161, "magnetic_order": "ferromagnetic"}, "notes_on_the_results": {"notes": ["Its heat of solution on W is −1.45 eV, counted from fcc Al (space group Fm-3m), so dissolving it gives off heat. That is for the growth of the host that favours the solute most, with a chemical potential, counted from the element at 0 K, of 0.00 eV for W, in equilibrium with elemental Co. It would be −0.91 eV on Co1, −0.47 eV on Co3 and −0.43 eV on Co2, in the growth that favours each. At saturation the heat on W is −0.38 eV, with chemical potentials, counted from the elements at 0 K, of −1.07 eV for Al and 0.00 eV for W, in equilibrium with elemental Co and solid CoAl from the Materials Project. With little or no cost even then, it may dissolve far beyond the dilute limit, or form a compound that isn't listed. The host lies 161 meV per atom above its competing phases, which set the chemical potentials. Its own atoms' are on average that much higher, and one element's may be several times that, which would shift the heats.", "Relaxing moves the nearest atoms: 12 Co by 0.01 Å inwards on average. By the cell's stress and the host's bulk modulus, each atom of Al would shrink the crystal by 0.5 Å³, or 5% of a mean atom's volume. The Al has a moment of 0.11 μB, against the host's. It changes the crystal's net moment by +3.32 μB."]}, "run_times": {"this_property": ["Choice of a supercell: 2 s on 16 vCPUs (AMD EPYC).", "r²SCAN single point, 3 runs (8 atoms, 1,728 k-points, spin-polarised): 71 s to 2.0 min each on 4 vCPUs (AMD EPYC), summing to 5.0 min.", "r²SCAN single point, 4 runs (64 atoms, 6×6×6 k-mesh, spin-polarised): 5.9 to 8.8 min each on 32 vCPUs (AMD EPYC), summing to 30 min.", "r²SCAN relaxation in a fixed cell, 8 runs (64 atoms, 3×3×3 k-mesh, spin-polarised): from 2.4 min (4 steps) to 4.6 min (6 steps) on 16 vCPUs (AMD EPYC), summing to 28 min.", "Together these used 24 vCPU-hours.", "Its runs, timed or not, include those on the perfect crystal, but not any shared ones behind its elements' energies and its competing phases."]}}